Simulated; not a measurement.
{"formula": "Ca2AgSn5", "space_group": "I-42m", "property": "electric field gradients and quadrupole couplings", "method": {"name": "r²SCAN", "program": "dft", "known_error": "In our tests on 74 crystals, 83 quadrupole couplings of various elements lay typically 10% from the measured ones, and within 25% four times in five, though small ones can be far off."}, "notes": ["The gradients are for atoms at rest. Vzz is the tensor's principal value of largest size. A coupling is the size of eQVzz/h, for the isotope's tabulated quadrupole moment Q (Stone, IAEA, INDC(NDS)-0833, 2021). A site's number counts its element's sites in the structure's order.", "Spin–orbit coupling is left out, which can move the gradients at and beside Sn. In our tests it moved some heavy elements' by next to nothing, and Bi's in Bi₂Se₃ by over half.", "The remaining notes are on the crystal's structure and ground state.", "r²SCAN puts grey tin, the reference for Sn, about 0.1 eV per atom too far below white tin, the metal (against the real difference in Mehl et al., arXiv:2010.07168). So a metal's formation energy can be about 0.1 eV too high for each Sn atom, as our fit to measured intermetallics also finds, with a wide scatter. That changes its energy above the hull only where elemental Sn is a competing phase."], "caution": "Some of these results are doubtful; see the notes after them.", "values": {"sites": {"Ca": {"Vzz_1e21_V_per_m2": -0.56, "asymmetry": 0.7, "Vzz_axis": "along c", "isotope": "43Ca", "quadrupole_coupling_size_MHz": 0.551, "highest_NQR_line_MHz": 0.112}, "Ag": {"Vzz_1e21_V_per_m2": -4.0, "asymmetry": 0.0}, "Sn1": {"Vzz_1e21_V_per_m2": 0.82, "asymmetry": 0.0}, "Sn2": {"Vzz_1e21_V_per_m2": 15.9, "asymmetry": 0.13}}}, "structure": {"cell": {"a": 6.849, "c": 8.907}, "sites": [["Ca", "4c", 0, 0.5, 0], ["Ag", "2a", 0, 0, 0], ["Sn", "2b", 0, 0, 0.5], ["Sn", "8i", 0.1989, 0.1989, 0.2448]], "relaxed_in": "r²SCAN", "starting_structure": "a calculated one from the Alexandria database"}, "ground_state": {"method": "r²SCAN", "program": "dft", "energy_above_hull_meV_per_atom": 87, "magnetic_order": "none"}, "notes_on_the_results": {"notes": ["At Ag, Sn1 and Sn2, a coarser mesh of k-points may change the gradient by up to a quarter, or by 0.04 × 10²¹ V/m² where it is small.", "The remaining notes are on the crystal's structure and ground state.", "The crystal's relaxation began in space group Fmm2 with 8 atoms in the primitive cell, and ended within 0.03 Å of the higher symmetry of space group I-42m."]}, "run_times": {"this_property": ["r²SCAN single point with electric field gradients, 2 runs (8 atoms): 10 s (10×10×10 k-mesh) and 50 s (2,025 k-points) on 16 vCPUs."]}}